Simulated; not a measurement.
{"formula": "CdO", "space_group": "P6_3mc", "property": "spin–orbit splittings at the band edges", "method": {"name": "r²SCAN with spin–orbit coupling", "program": "dft", "known_error": "In our tests on 11 semiconductors with no atom heavier than tellurium, r²SCAN's split-off energies were typically 5% under the measured ones (in Carrier and Wei, arXiv:cond-mat/0403409), while its gaps are usually too narrow, and its spin splittings have had only one test against measurement (Sakano et al., arXiv:1205.3005)."}, "notes": ["The bands, and so the gap, were made self-consistent with spin–orbit coupling, with no atom moved.", "The remaining notes are on the crystal's structure and ground state.", "The gap of an oxide of Zn, Cd, In or tetravalent Sn in r²SCAN is often half the real one."], "caution": "Some of these results are doubtful; see the notes after them.", "structure": {"cell": {"a": 3.651, "c": 5.63}, "sites": [["Cd", "2b", "1/3", "2/3", 0], ["O", "2b", "1/3", "2/3", 0.3943]], "relaxed_in": "r²SCAN", "starting_structure": "a calculated one from the Alexandria database"}, "values": {"r²SCAN_gap_without_the_coupling_eV": 0.18, "r²SCAN_gap_with_the_coupling_eV": 0.15, "valence_top_at": "Γ", "conduction_bottom_at": "Γ", "valence_spin_splitting_meV": 0, "valence_spin_splitting_coefficient_α_eV_Å": 0.23, "conduction_spin_splitting_meV": 0, "conduction_spin_splitting_coefficient_α_eV_Å": 0.18}, "measured": ["Measured on CdO (Fm-3m): optical gap 2.3 eV (undoped).", "Measured on CdO (Fm-3m): optical gap 2.5 eV.", "Measured on CdO (Fm-3m): optical gap 2.1 eV (mostly optical values, may exceed electronic gap)."], "ground_state": {"method": "r²SCAN", "program": "dft", "energy_above_hull_meV_per_atom": 78, "magnetic_order": "none"}, "notes_on_the_results": {"notes": ["r²SCAN's gap with the coupling, 0.15 eV, is well under HSE06's with spin–orbit coupling, 1.09, which can make the spin splittings many times too large.", "Without the coupling, the valence edge at Γ has three levels within 177 meV. With it, the second pair of levels there lies 50 meV lower than the first, and the third 205 meV lower. The closest fit to one threefold level has a split-off energy of 65 meV, with the reverse of the coupling's sign in p orbitals. That doesn't count as a value, since unrelated levels can fit an energy so far under their spread by chance.", "Without the coupling, the conduction edge isn't a threefold level that lies clear of the other bands, so it gets no split-off energy.", "Spins at the valence edge: the band's two branches lie within 1 meV of each other. Near Γ they part by 2αk, with a linear coefficient α of 0.23 eV Å across [0 0 1] and next to nothing along it. The two branches carry next to no spin. What they have is about 2% of a full spin, and its share on one axis, 50%, doesn't count.", "Spins at the conduction edge: the band's two branches lie within 1 meV of each other. Near Γ they part by 2αk, with a linear coefficient α of 0.18 eV Å across [0 0 1] and next to nothing along it. The spins circle round the point at right angles to k, in Rashba's pattern. Their component along any one axis makes up at most 50% of their squared length, with each direction of k weighted by its splitting squared. Rashba's pattern makes up 100% of the spins' squared length, with the same weights.", "The remaining notes are on the crystal's structure and ground state.", "Started from a learned potential's guess instead, DFT relaxes the crystal into another form, with space group P6_3/mmc and 15.32 Å³ per atom, which is 30 meV per atom lower.", "The crystal lies 78 meV per atom above another structure of this formula, a measured one (COD 9006671) in space group Fm-3m."]}, "run_times": {"this_property": ["r²SCAN+SOC single point with band energies (4 atoms, 320 k-points, with a search for the band edges over many further k-points): 11 s on 4 vCPUs (AMD EPYC)."]}}